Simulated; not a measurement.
{"formula": "Na2BaFeV2O8", "space_group": "C2/m", "property": "electronic permittivity and Born charges", "method": {"name": "HSE06 perturbation theory, with the ions held, on the structure from r²SCAN+U (U = 2.5 eV on Fe and 1 eV on V), in its magnetic order", "program": "dft", "known_error": "In our tests of HSE06 on 15 magnetic insulators, beside four in which it gave no value or didn't finish, the electronic permittivity was typically 6% from the measured one, and no crystal's mean error was much over 10%, except in two compounds of Eu, whose values were 20 and 51% too high."}, "notes": ["The indices and the reflectance, at normal incidence, hold well below the gap and above the vibrations, and the polarisability is by Clausius and Mossotti's relation. A single permittivity is a mean over directions, and the single index and the reflectance follow from the mean electronic permittivity. The principal indices are listed lowest first, and the birefringence is their spread.", "Tensors have x along a and y in the plane of a and b, and a Born tensor is that of the atom at its site's listed position, with a row for each direction of the field. An element's sites are numbered in the structure's order.", "The remaining notes are on the crystal's structure and ground state.", "In our tests on oxides, the gap in r²SCAN with a U missed measured ones by 0.5 eV on average, and was about as often too wide as too narrow.", "r²SCAN+U can choose the wrong magnetic order, or give one to a crystal that really has none.", "With a U, an order of the d orbitals can distort a crystal far more than it really does."], "caution": "Some of these results are doubtful; see the notes after them.", "values": {"electronic_permittivity": 3.61, "refractive_index": 1.9, "principal_refractive_indices": [1.855, 1.911, 1.93], "birefringence": 0.075, "reflectance_below_the_gap": 0.096, "electronic_polarisability_Å3_per_formula_unit": 21.3, "electronic_permittivity_tensor": [[3.71, 0, -0.05], [0, 3.65, 0], [-0.05, 0, 3.45]], "born_charges_e": [{"site": "Na", "mean": 1.21, "tensor": [[1.13, 0, 0], [0, 1.13, 0], [-0.01, 0, 1.36]]}, {"site": "Ba", "mean": 2.73, "tensor": [[2.82, 0, -0.03], [0, 2.79, 0], [-0.02, 0, 2.58]]}, {"site": "Fe", "mean": 2.83, "tensor": [[2.6, 0, 0.28], [0, 3.08, 0], [0.19, 0, 2.8]]}, {"site": "V", "mean": 3.63, "tensor": [[3.81, 0, 0.04], [0, 3.79, 0], [0.01, 0, 3.29]]}, {"site": "O1", "mean": -1.91, "tensor": [[-3.37, 0, 0.69], [0, -0.93, 0], [0.56, 0, -1.43]]}, {"site": "O2", "mean": -1.69, "tensor": [[-1.05, 0, 0.06], [0, -1.07, 0], [0.03, 0, -2.96]]}, {"site": "O3", "mean": -2.01, "tensor": [[-1.62, -1.11, -0.46], [-1.09, -2.93, -0.75], [-0.34, -0.55, -1.47]]}]}, "structure": {"cell": {"a": 9.767, "b": 5.564, "c": 7.066, "beta": 90.02}, "sites": [["Na", "4i", 0.3366, 0, 0.6624], ["Ba", "2a", 0, 0, 0], ["Fe", "2c", 0, 0, 0.5], ["V", "4i", 0.333, 0, 0.2273], ["O", "4i", 0.1692, 0, 0.3132], ["O", "4i", 0.335, 0, 0.9883], ["O", "8j", 0.085, 0.2517, 0.683]], "relaxed_in": "r²SCAN+U (U = 2.5 eV on Fe and 1 eV on V)", "starting_structure": "a measured one from the Crystallography Open Database"}, "ground_state": {"method": "r²SCAN+U", "program": "dft", "energy_above_hull_meV_per_atom": 0, "magnetic_order": "ferromagnetic", "kind_of_order_is_decided_in_this_method": false}, "notes_on_the_results": {"notes": ["The structure's stability wasn't tested in HSE06. In r²SCAN+U a vibration at Γ is imaginary, at 133i cm⁻¹.", "The remaining notes are on the crystal's structure and ground state.", "The crystal's structure is within 0.1 Å of space group P-3m1.", "The crystal's relaxation began in space group P-3m1 with 14 atoms in the primitive cell, and didn't keep that symmetry.", "The magnetic order is undecided, since the lowest states are too close to rank with confidence.", "The gap depends on the order: in r²SCAN+U and on the same k-points, another state, with opposed spins and no net moment, has a gap that is 0.07 eV wider."]}, "run_times": {"this_property": ["HSE06 single point (14 atoms, 24 k-points, spin-polarised): 92 s on 16 vCPUs (Intel Xeon).", "HSE06 DFPT permittivity and Born charges with their ground state (14 atoms, 24 k-points, further k-points of its own for the field's response, spin-polarised): 5.9 min on 16 vCPUs (Intel Xeon).", "Together these used 2.0 vCPU-hours."]}}